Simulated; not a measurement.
{"formula": "Ce2Ti2O5S2", "space_group": "I4/mmm", "property": "electronic permittivity and Born charges", "method": {"name": "HSE06 perturbation theory, with the ions held, on the structure from r²SCAN, in its magnetic order and averaged over that order's domains", "program": "dft", "known_error": "In our tests of HSE06 on 15 magnetic insulators, beside four in which it gave no value or didn't finish, the electronic permittivity was typically 6% from the measured one, and no crystal's mean error was much over 10%, except in two compounds of Eu, whose values were 20 and 51% too high."}, "notes": ["HSE06, or a U, can also open a gap in a crystal that is really a metal, and an insulator's response then doesn't apply to it.", "The remaining notes are on the crystal's structure and ground state.", "r²SCAN leaves the 4f electron of trivalent Ce at the Fermi level, which can make an insulator a metal. A partly filled 4f shell has several states in r²SCAN, and a calculation can end in one that is up to 0.1 eV per atom above the lowest.", "Without a U, r²SCAN can turn an insulating oxide or halide with moments into a metal.", "r²SCAN can give a metal moments that are too large, or that the real one lacks, and can choose the wrong order."], "caution": "Some of these results are doubtful; see the notes after them.", "values": {"electronic_permittivity": null, "refractive_index": null, "principal_refractive_indices": null, "birefringence": null, "reflectance_below_the_gap": null, "electronic_polarisability_Å3_per_formula_unit": null, "electronic_permittivity_tensor": null, "born_charges_e": null}, "structure": {"cell": {"a": 3.861, "c": 23.313}, "sites": [["Ce", "4e", 0, 0, 0.3355], ["Ti", "4e", 0, 0, 0.077], ["O", "2a", 0, 0, 0], ["O", "8g", 0, 0.5, 0.0966], ["S", "4e", 0, 0, 0.2034]], "relaxed_in": "r²SCAN", "starting_structure": "a calculated one, made by putting other elements into a structure from the Materials Project or the Crystallography Open Database and relaxing it with the learned potential PET-OMat"}, "ground_state": {"method": "r²SCAN", "program": "dft", "energy_above_hull_meV_per_atom": 0, "magnetic_order": "ferromagnetic"}, "notes_on_the_results": {"notes": ["The numbers that follow are only as calculated, and are too unsure to count as results. The response to a field didn't converge with the k-points of our usual mesh, and a run on a finer one gave no result.", "Electronic permittivity ε∞, with the ions held: 5.95 in the plane of a and b and 5.85 along c, with a mean of 5.92. Well below the gap and above the vibrations, the mean gives a refractive index of 2.433, and the birefringence is 0.022, with the lower index for a field along c.", "Born charges in e, as means over directions: Ce +4.02 (principal values +3.33, +4.36 and +4.36), Ti +6.57 (principal values +6.14, +6.14 and +7.41), O1 −3.46 (principal values −8.67, −0.85 and −0.85), O2 −3.15 (principal values −5.27, −2.16 and −2.03), S −2.55.", "The crystal has no gap in r²SCAN, and a separate run found one of 0.81 eV in HSE06.", "Where the gap without exact exchange is narrow or closed, as it is here, HSE06's electronic permittivity can be far off.", "The structure's stability wasn't tested in HSE06. In PBEsol+U a vibration at Γ is imaginary, at 78i cm⁻¹."]}, "run_times": {"this_property": ["HSE06 single point (11 atoms, 40 k-points, spin-polarised): 4.5 min on 16 vCPUs (AMD EPYC).", "HSE06 DFPT permittivity and Born charges with their ground state (11 atoms, 40 k-points, spin-polarised): 32 min on 32 vCPUs (AMD EPYC).", "PBEsol+U single point, 5 runs (11 atoms, spin-polarised): from 13 s (49 k-points) to 99 s (256 k-points) on 4 vCPUs (AMD EPYC), summing to 2.7 min.", "PBEsol+U search for the lowest filling of the orbitals, 2 runs (11 atoms, 15 k-points, spin-polarised, light settings): 7 to 9 s each on 4 vCPUs (AMD EPYC).", "PBEsol+U single point with band energies (11 atoms, 256 k-points, bands at 152 k-points, spin-polarised): 66 s on 16 vCPUs (Intel Xeon).", "PBEsol+U single point with band energies (11 atoms, 256 k-points, bands at 20 k-points, spin-polarised): 95 s on 4 vCPUs (AMD EPYC).", "HSE06 DFPT permittivity and Born charges with their ground state, unfinished (11 atoms, 243 k-points, spin-polarised): 10 h on 32 vCPUs (AMD EPYC).", "Together these used 339 vCPU-hours."]}}